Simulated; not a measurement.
{"formula": "Pt0.25Pd0.75Te2", "space_group": "P-3m1", "property": "random alloy", "of": {"alloy": "Pt1-xPdxTe2", "x": 0.75}, "method": {"name": "r²SCAN+rVV10 on a special quasirandom cell of 60 atoms, at 0 K and without the entropy of mixing", "program": "The DFT code, and icet 4.0 for the arrangement", "known_error": "We have no test on such alloys, and in our tests on eight alloys of two metals, the mixing energy missed the measured or fitted one by 17 meV per atom on average, and by 48 in Cu–Au."}, "notes": ["Neither end member was found to have moments, and the cell was calculated without spin.", "The distances are means over each shared site's 6 nearest atoms.", "The formation energy is relative to fcc Pd (ferromagnetic in r²SCAN+rVV10, unlike the real metal; the moments lower that metal by about 10 meV per Pd atom), fcc Pt and trigonal Te."], "values": {"mixing_energy_meV_per_atom": 1.3, "interaction_parameter_eV_per_shared_site": 0.02, "formation_energy_eV_per_atom": -0.367, "density_g_per_cm3": 8.61, "volume_Å3_per_atom": 24.67, "volume_above_vegards_law_percent": 0.3, "mean_nearest_neighbour_distances_Å": {"Pt–Te": 2.7, "Pd–Te": 2.71}}, "structure": {"cell": {"a": 4.048, "c": 5.216}, "sites": [[{"Pt": 0.25, "Pd": 0.75}, "1a", 0, 0, 0], ["Te", "2d", "1/3", "2/3", 0.2626]], "relaxed_in": "r²SCAN+rVV10", "starting_structure": "one between the relaxed PtTe2 and PdTe2, both begun in the structure of PtTe2, which is a measured one from the Crystallography Open Database"}, "ground_state": {"method": "r²SCAN+rVV10", "program": "dft", "energy_above_hull_meV_per_atom": 1}, "notes_on_the_results": {"notes": ["The mixing energy takes the end members on the cell's own k-points, and would be 1.5 meV per atom with them on their usual meshes. In our tests on small cells of metals, the k-points left errors of up to 4 meV per atom in the mixing energy.", "The structure is the supercell's average, in PtTe2's symmetry, and the atoms lie up to 0.04 Å from its sites. A learned potential took the relaxation's first steps, and DFT finished it.", "Another structure of this formula, one from Alexandria in space group C2/m, is level with the crystal, and has nearly the same volume."]}, "run_times": {"this_property": ["r²SCAN+rVV10 single point, 4 runs (3 atoms): from 4 s (144 k-points, spin-polarised) to 9 s (525 k-points, spin-polarised, light settings) on 4 vCPUs, summing to 23 s.", "r²SCAN+rVV10 relaxation, 2 runs (3 atoms): 8 s (486 k-points, 8 steps) and 58 s (3,757 k-points, 6 steps) on 4 vCPUs.", "r²SCAN+rVV10 single point with band energies (3 atoms, 800 k-points, bands at 359 k-points): 8 s on 4 vCPUs (AMD EPYC 9R45).", "r²SCAN+rVV10 single point with density of states (3 atoms, 2,156 k-points): 14 s on 4 vCPUs (Intel Xeon Platinum 8488C).", "r²SCAN+rVV10+SOC single point with density of states (3 atoms, 2,156 k-points): 9 s on 16 vCPUs (AMD EPYC).", "The learned potential PET-MAD, first guess at the structure, which DFT may not use (3 atoms): 11 s on 4 vCPUs (AMD EPYC).", "r²SCAN+rVV10 single point, 8 runs: from 4 s (3 atoms, 525 k-points, light settings) to 11 s (3 atoms, 525 k-points, spin-polarised, light settings) on 4 vCPUs (Intel Xeon), summing to 62 s.", "r²SCAN+rVV10 single point, 5 runs: from 8 s (6 atoms, 288 k-points, spin-polarised, light settings) to 4.5 min (60 atoms, 80 k-points) on 16 vCPUs (Intel Xeon), summing to 5.6 min.", "r²SCAN+rVV10 relaxation (3 atoms, 486 k-points, 6 steps): 14 s on 4 vCPUs (Intel Xeon).", "r²SCAN+rVV10 relaxation, 2 runs: 9 s (3 atoms, 3,328 k-points, 5 steps) and 8.9 min (60 atoms, 36 k-points, 7 steps) on 16 vCPUs (Intel Xeon).", "r²SCAN+rVV10 single point with band energies (3 atoms, 800 k-points, bands at 359 k-points): 15 s on 4 vCPUs (Intel Xeon).", "The learned potential PET-MAD, relaxations of the shaken end members, with the choice of their supercell, 2 runs: 27 s (60 atoms) and 43 s (75 atoms) on 4 vCPUs (AMD EPYC).", "HSE06 single point with band energies, 2 runs (3 atoms, bands at 8 k-points): 10 s (243 k-points) and 28 s (240 k-points) on 16 vCPUs.", "icet and the learned potential PET-MAD, search for a special quasirandom structure, and its relaxation to start DFT from (60 atoms): 45 s on 4 vCPUs (AMD EPYC).", "Together these used 4.5 vCPU-hours.", "Of these, the runs added for a random alloy's supercell (methods run: r²SCAN+rVV10, a learned potential, HSE06) used 4.4 vCPU-hours.", "A calculation may also rest on runs that weren't added for it.", "Its runs, timed or not, include those on its pure end members."]}}